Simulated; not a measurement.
{"material": "Pnma SrHfO₃(010) on Pnma SrRuO₃(010)", "what": "A dielectric film's permittivity, and the inverse capacitance of its ideal interface, calculated in r²SCAN+rVV10", "check_against_measurements": "The interface capacitance from this method failed its check against measurements, so it is only an ideal, abrupt interface's and shouldn't be taken for a real device's. On six measured capacitors it did worse than guessing, being about 60 m²/F too low for two of amorphous Al₂O₃, for which sapphire stood in, and from 7 too low to 9 too high for the others. The permittivities were far better than guessing, but also missed the bars that were set beforehand: the static one through a few crystals with soft modes, and the electronic one narrowly.", "cell": {"method": "Both lattices are from r²SCAN+rVV10 in VASP, and the electrode is strained to fit the film. This is the pair's smallest fit, whose faces needn't be those that would grow. The learned potential PET-MAD, with D3's dispersion, relaxed 32 placings and chose the endings and how the two lie. The potential has no spin, so it held the electrode rigid, with stand-ins for any Fe or Co. r²SCAN+rVV10 in our DFT code then relaxed the stack to 0.01 eV/Å, within any symmetry that it nearly had, and with the electrode's last 3 Å held where that potential left it. In DFT the electrode started as a ferromagnet. It wasn't searched for unstable modes, and nothing tests whether the two would react.", "film": {"bulk_lattice_lengths_A": [5.779, 8.146, 5.761], "atoms": 70, "thickness_between_outer_atoms_A": 26.7, "plane_at_the_interface_before_relaxing": "2 Sr and 2 O"}, "electrode": {"bulk_lattice_lengths_A": [5.531, 7.848, 5.568], "atoms": 30, "thickness_between_outer_atoms_A": 9.8, "plane_at_the_interface_before_relaxing": "4 O and 2 Ru", "strain_in_the_plane": "+4.2% and +3.8%"}, "shortest_distance_across": "1.95 Å, from the electrode's Ru to the film's O"}, "definitions": "The permittivity is along the film's normal. For a film of thickness t, 1/C per area is t/(ε ε₀) plus this one interface's inverse capacitance, and a capacitor's other interface adds its own. t counts from where the film would begin if all its atoms had the density of its middle, and each Å by which that plane is moved into the film adds 11.29/ε m²/F. A negative value only means that the film acts thinner than t. The added oxide thickness is the same quantity in Å of SiO₂. The electrode's imperfect screening is included. A small part of that, the Fermi level's rise within its bands, was worked out from its levels outside the program. Here t counts from 0.82 Å above the electrode's highest atom. Our DFT code's own output counts t from the input's dielectric_boundary, midway between the two sides, and lacks that small part, so it prints another value.", "with_relaxed_ions": {"method": "r²SCAN+rVV10, on 5×5 k-points with 0.15 eV of Gaussian smearing. A charged sheet over the film draws in 3×10¹² electrons per cm², and the values come from a straight line through the potential's change in the film. The ions relax in its field, at 0 K, with the film free along its normal and in shear but clamped in its plane. Constant forces cancel those that the first relaxation left.", "program": "Our DFT code (PAW, 500 eV)", "known_error": "The permittivity was a median of 4% from measurements at room temperature, on 39 crystals, but four of the five measured above 30 came out 18 to 110% too high. The inverse capacitance failed its check, and in trials on about 40 stacks a thicker film, a tighter relaxation or an electrode's finer k-mesh moved it by up to 0.8 m²/F, but for one that then fell into another structure.", "warnings": ["Some of these results are doubtful; see the notes after them."], "moment_of_the_cell_bohr_magnetons": 12.1, "errors_from_the_lines_bend_and_any_leak_alone": {"permittivity": 0.3, "inverse_capacitance_m2_per_F": 0.06}, "static_permittivity": 28.6, "inverse_interface_capacitance_m2_per_F": 0.6, "added_oxide_thickness_A": 0.2, "notes_on_the_results": {"warnings": ["The gate stack's results may be inaccurate because the permittivity varies by 1.1% near the middle of the film. Use a thicker film of one material."]}}, "with_frozen_ions": {"method": "r²SCAN+rVV10, on 5×5 k-points with 0.15 eV of Gaussian smearing. A charged sheet over the film draws in 3×10¹² electrons per cm², and the values come from a straight line through the potential's change in the film. The ions are frozen.", "program": "Our DFT code (PAW, 500 eV)", "known_error": "The permittivity was 5% too high on average, against 36 measured crystals. This inverse capacitance wasn't compared with measurements. A k-mesh twice as fine moved it by up to 0.3 m²/F on ten electrodes. VASP repeated it within 0.5 on five of the six stacks that had a value in both codes.", "moment_of_the_cell_bohr_magnetons": 12.1, "errors_from_the_lines_bend_and_any_leak_alone": {"permittivity": 0.005, "inverse_capacitance_m2_per_F": 0.05}, "electronic_permittivity": 4.09, "inverse_interface_capacitance_m2_per_F": -0.2, "added_oxide_thickness_A": -0.1}, "bulk_crystal": {"method": "The dielectric response of the film's bulk crystal in r²SCAN+rVV10, along the film's normal, at 0 K and in a fixed cell", "program": "our DFT code", "known_error": "Against measurements, the electronic value was 5% too high on average (41 crystals). The static one was a median of 5% off (43), but up to 60% too high where a mode is soft, and over three times too high in rutile.", "pressure_at_this_lattice_GPa": -0.3, "static_permittivity": 29.0, "electronic_permittivity": 4.09}, "structure": {"about": "As relaxed above. The first 70 atoms are the film's.", "cell_in_the_plane_A": [[5.761, 0.0], [0.0, 5.779]], "symbols": "O O Hf Hf O O Sr Sr O O O O Hf Hf O O Sr Sr O O O O Hf Hf O O Sr Sr O O O O Hf Hf O O Sr Sr O O O O Hf Hf O O Sr Sr O O O O Hf Hf O O Sr Sr O O O O Hf Hf O O Sr Sr O O Sr Sr O O O O Ru Ru O O Sr Sr O O O O Ru Ru O O Sr Sr O O O O Ru Ru O O", "positions_A": "4.30 1.41 44.09; 4.34 4.30 44.10; 2.93 2.88 43.82; 5.70 -0.01 43.82; 1.46 4.34 43.64; 1.42 1.45 43.64; 2.83 0.03 42.02; 0.04 2.92 42.02; 3.26 2.84 41.89; 5.38 5.72 41.89; 1.26 1.60 40.16; 1.62 4.49 40.16; 0.01 5.74 39.84; 2.87 2.85 39.84; 4.48 4.14 39.55; 4.15 1.25 39.55; 2.92 5.60 37.84; 5.72 2.71 37.84; 2.46 2.95 37.82; 0.41 0.06 37.82; 4.14 1.23 36.09; 4.50 4.12 36.09; 2.88 2.86 35.78; 0.00 -0.02 35.78; 1.62 4.49 35.48; 1.25 1.60 35.48; 2.84 0.13 33.75; 0.03 3.02 33.75; 3.29 2.78 33.75; 5.35 5.67 33.75; 1.25 1.61 32.02; 1.62 4.50 32.02; 0.00 -0.03 31.72; 2.88 2.86 31.72; 4.51 4.12 31.41; 4.13 1.23 31.41; 2.91 5.60 29.68; 5.73 2.71 29.68; 2.47 2.95 29.68; 0.40 0.06 29.68; 4.13 1.23 27.94; 4.51 4.12 27.95; 2.88 2.86 27.65; 0.00 -0.03 27.65; 1.63 4.50 27.35; 1.25 1.61 27.34; 2.84 0.12 25.60; 0.03 3.02 25.61; 3.28 2.79 25.61; 5.36 5.65 25.61; 1.24 1.61 23.89; 1.63 4.50 23.83; -0.01 -0.02 23.58; 2.88 2.86 23.58; 4.51 4.11 23.27; 4.11 1.22 23.31; 2.91 5.61 21.52; 5.74 2.72 21.53; 2.51 2.87 21.54; 0.35 0.12 21.54; 4.09 1.19 19.62; 4.54 4.09 19.79; 2.85 2.86 19.51; 0.02 5.73 19.51; 1.71 4.58 19.39; 1.18 1.67 19.22; 2.90 5.73 17.42; -0.01 2.91 17.38; 3.08 3.07 17.46; 5.54 5.53 17.47; 5.60 2.89 6.00; 2.72 5.74 6.00; 2.87 2.55 6.00; 5.75 0.30 6.00; 4.12 4.49 7.66; 1.24 4.15 7.66; 5.73 5.76 7.88; 2.85 2.87 7.88; 1.57 1.26 8.09; 4.45 1.60 8.09; 0.09 2.85 9.82; 2.99 0.01 9.82; 2.84 3.23 9.79; 5.66 5.41 9.79; 4.40 1.53 11.52; 1.51 1.34 11.43; 2.85 2.88 11.72; 5.75 5.76 11.72; 1.33 4.23 11.94; 4.21 4.41 11.99; 5.67 2.89 13.62; 2.77 5.75 13.62; 2.77 2.54 13.63; 5.88 0.32 13.63; 4.21 4.41 15.26; 1.33 4.22 15.46; 5.73 5.77 15.53; 2.87 2.86 15.54; 1.50 1.34 15.84; 4.40 1.52 15.65"}, "run_times": ["structure search with the learned potential PET-MAD and D3 (100 atoms): 191 s on 16 vCPUs (AMD EPYC).", "r²SCAN+rVV10 relaxation of the stack in our DFT code (100 atoms): 886 s on 32 vCPUs (AMD EPYC).", "r²SCAN+rVV10 gating of the stack with frozen ions in our DFT code (100 atoms): 944 s on 32 vCPUs (AMD EPYC).", "r²SCAN+rVV10 gating of the stack with relaxed ions in our DFT code (100 atoms): 3,644 s on 60 vCPUs (Intel Xeon).", "r²SCAN+rVV10 dielectric response of the bulk crystal in our DFT code (20 atoms): 150 s on 16 vCPUs (AMD EPYC)."]}